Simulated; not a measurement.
{"formula": "Ba6Sb2I3Br", "space_group": "C2/m", "property": "orbital make-up of the electronic states", "method": {"name": "r²SCAN+rVV10, with Löwdin's projections of the states", "program": "our DFT code", "known_error": "In our tests on 61 crystals, our DFT code and VASP agreed within 0.05 eV on a centre and 1 point on a share nine times in ten, but another choice of orbitals often changes a share by 10 to 60% of itself, and typically moves a centre by 0.1 eV, or by 0.3 for an early metal's d and 0.7 for a metal's p."}, "notes": ["Our DFT code projects the states on free atoms' orbitals, made orthogonal by Löwdin's method, and our own script averages over energy, so counts and shares are approximate.", "A shell's centre is the mean energy of the middle 80% of its filled states, over all its element's atoms, and its marks are the means around their 10% and 90% points. Its count includes its share of the bonds, so a formally empty shell has one too.", "Energies are from the Fermi level, and states are counted down to −17 eV. A shell may have gaps between its marks, so its centre is a mean and needn't be a level. Weight in a distant band can pull a mark far out, and the centre too.", "Densities of states are of both spins, and are converged to about 5%, except beside narrow peaks and in dips. Those at the Fermi level are averaged over about 0.1 eV, so beside a steep edge they take in its tail.", "The rest of the states lies in shells that aren't named, such as most elements' outer s, or in no orbital, as between the atoms. Most metals' empty p shells aren't projected on, so their neighbours' counts and shares take in part of that weight.", "The empty d shell of Ba is projected on for the shares, and not for the counts.", "The d shell of Ba is wide enough to take in part of the neighbours' states, so its weight at the Fermi level can be too high.", "These states are calculated without spin–orbit coupling, which would split Ba 5p, Br 4p, I 5p and Sb 5p."], "values": {"filled_shells": {"Ba 5p": {"electrons_per_atom": 6.0, "centre_eV": -14.9, "lower_mark_eV": -15.5, "upper_mark_eV": -14.4}, "Sb 5s": {"electrons_per_atom": 1.8, "centre_eV": -8.82, "lower_mark_eV": -9.5, "upper_mark_eV": -8.7}, "Sb 5p": {"electrons_per_atom": 5.0, "centre_eV": -2.03, "lower_mark_eV": -2.6, "upper_mark_eV": -1.8}, "I 5p": {"electrons_per_atom": 5.7, "centre_eV": -5.45, "lower_mark_eV": -5.8, "upper_mark_eV": -5.2}, "Br 4p": {"electrons_per_atom": 5.7, "centre_eV": -6.31, "lower_mark_eV": -6.5, "upper_mark_eV": -5.9}}, "states_at_the_fermi_level_per_eV_per_atom": 0.4, "mean_states_per_eV_per_atom_in_ranges_from_the_fermi_level": {"−1.5 to 0 eV": 0.11, "−0.3 to 0 eV": 0.33, "0 to 0.3 eV": 0.47, "0 to 1.5 eV": 0.76}, "shares_at_the_fermi_level_percent": {"Ba 5d": 87, "Sb 5p": 3, "I 5p": 2, "Br 4p": 1, "the rest": 8}, "states_at_the_fermi_level_per_eV_per_atom_of_its_element": {"Ba 5d": 0.7, "Sb 5s": 0.001, "Sb 5p": 0.067, "I 5p": 0.032, "Br 4p": 0.026}}, "structure": {"cell": {"a": 21.552, "b": 4.972, "c": 9.786, "beta": 104.36}, "sites": [["Ba", "4i", 0.1622, 0, 0.5925], ["Ba", "4i", 0.1728, 0, 0.0666], ["Ba", "4i", 0.4961, 0, 0.2582], ["Sb", "4i", 0.3375, 0, 0.177], ["I", "2a", 0, 0, 0], ["I", "4i", 0.3331, 0, 0.6691], ["Br", "2c", 0, 0, 0.5]], "relaxed_in": "r²SCAN+rVV10", "starting_structure": "a calculated one from the Alexandria database"}, "ground_state": {"method": "r²SCAN+rVV10", "program": "our DFT code", "energy_above_hull_meV_per_atom": 20, "magnetic_order": "none"}, "notes_on_the_results": {"notes": ["Within 1.5 eV of the Fermi level the density of states, per eV and atom and averaged over about 0.1 eV, is highest (1.18) at the upper end of that range. Unaveraged, it is under 0.002, as in a gap or a very light band, from about −1.53 to −0.78 eV."]}, "run_times": {"this_property": ["Our DFT code, r²SCAN+rVV10 single point with density of states, 2 runs (12 atoms, 256 k-points, 1,372-point k-mesh for the density of states): 3.1 to 3.5 min each on 16 vCPUs (Intel Xeon).", "Of these, the runs added for the analysis of the shells (methods run: r²SCAN+rVV10) used 56 vCPU-minutes.", "Of these, the runs added for the analysis of the Fermi level (methods run: r²SCAN+rVV10) used 50 vCPU-minutes.", "A calculation may also rest on runs that weren't added for it."]}}